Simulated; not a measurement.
{"formula": "YAl3N4", "space_group": "Cm", "property": "point defect", "of": {"defect": "Mn on Y's site"}, "method": {"name": "HSE06 supercell at one k-point, with the atoms relaxed from where r²SCAN left them after a search in PBEsol, and corrected for its size, with r²SCAN's changes of energy in a larger supercell of 144 atoms", "program": "VASP 6.6.1, with our DFT code for the band gap and the permittivities, and pydefect 0.10.1 for the correction", "known_error": "Twelve levels of V to Ni in five semiconductors, none an oxide or halide, lay 0.2 eV too near the valence band on average and up to 0.75; those tests had no larger supercell and no relaxation in the hybrid."}, "notes": ["Charges from +4 to −2 were calculated, in a supercell of 72 atoms whose images lie 9.8 Å apart. There, at one mean-value k-point, away from Γ, VASP relaxed 46 defect structures with PBEsol, and then, with r²SCAN, the best at each charge that the defect held. A relaxation stops, often at its first step in the second functional, once it is predicted to gain under 4 meV more in the first or 8 meV in the second, and that gain is counted. One that runs out of steps may have up to 50 meV left. The size correction (after Kumagai and Oba) uses a static permittivity of 9.6 to 11.5 by axis.", "Where Mn has a partly filled d or f shell, its levels are less sure, since its starting structures and spins are r²SCAN's, and a hybrid too can misplace such a shell.", "The remaining notes are on the crystal's structure and ground state.", "The gap in r²SCAN is typically 20 to 30% too narrow, by our tests."], "caution": "Some of these results are doubtful; see the notes after them.", "structure": {"cell": {"a": 11.845, "b": 3.27, "c": 5.734, "beta": 118.32}, "sites": [["Y", "2a", 0, 0, 0], ["Al", "2a", 0.236, 0, 0.8851], ["Al", "2a", 0.4981, 0, 0.4855], ["Al", "2a", 0.7509, 0, 0.4139], ["N", "2a", 0.0531, 0, 0.6809], ["N", "2a", 0.3038, 0, 0.2897], ["N", "2a", 0.5733, 0, 0.2668], ["N", "2a", 0.7878, 0, 0.784]], "relaxed_in": "r²SCAN", "starting_structure": "an ordered model of a disordered alloy, made by putting other elements into a structure from the Materials Project or the Crystallography Open Database and relaxing it with the learned potential PET-OMat"}, "values": {"host_band_gap_eV": 3.74, "stable_charges": [2, 1, 0, -1], "transition_levels": [{"charges": "+2/+1", "above_valence_band_eV": 0.58, "below_conduction_band_eV": 3.16}, {"charges": "+1/0", "above_valence_band_eV": 1.25, "below_conduction_band_eV": 2.49}, {"charges": "0/-1", "above_valence_band_eV": 2.06, "below_conduction_band_eV": 1.68}], "capture_of_a_carrier": {"charge_before": -1, "captures": "hole", "zero_phonon_line_eV": 2.06, "relaxation_energy_eV": 0.77, "mean_phonon_energy_meV": 74, "huang_rhys_factor": 10.4, "classical_barrier_to_nonradiative_capture_eV": 0.54, "emission_peak_if_radiative_eV": 1.29, "emission_width_at_300_K_eV": 0.6}}, "ground_state": {"method": "r²SCAN", "program": "our DFT code", "energy_above_hull_meV_per_atom": 276, "magnetic_order": "none"}, "notes_on_the_results": {"notes": ["VASP then relaxed the perfect cell and seven of the defect's structures in HSE06, on the same lattice. The perfect cell's atoms moved by up to 0.01 Å, which gained 0.02 eV, and the defect's structures were given the same moves beforehand. The valence-band top is the perfect cell's highest level, moved by r²SCAN's step from its k-point to the true top. The gap of 3.74 eV is HSE06's by our DFT code on r²SCAN's structure, plus the 0.03 eV by which relaxing widened it at the cell's k-point.", "With r²SCAN, VASP also relaxed the states that are stable or nearly so in a larger supercell, of 144 atoms whose images lie 12.4 Å apart, and corrected them likewise. That changed their energies by −0.06 eV at +2, −0.07 eV at +1, −0.08 eV at 0 and −0.08 eV at −1. HSE06 wasn't run in that cell, and its energies at those charges are given the same changes.", "As the Fermi level rises through the gap, the defect's charge goes from +2 to +1, then 0, then −1. (+2/+1) lies 0.58 eV above the valence-band top and 3.16 eV below the conduction-band bottom. (+1/0) lies 1.25 eV above the valence-band top and 2.49 eV below the conduction-band bottom. (0/−1) lies 2.06 eV above the valence-band top and 1.68 eV below the conduction-band bottom.", "Counting from the valence-band top, the study from r²SCAN's energies, in HSE06's gap of 3.71 eV on r²SCAN's structure, has (+2/+1) at 1.09 eV; (+1/0) at 1.78 eV; (0/−1) at 2.44 eV.", "At a charge of +2, with two unpaired electrons and 85% of the atoms' spin on one Mn, it has 4 N at 1.75 to 1.86 Å, where Y had 4 N at 2.12 to 2.21 Å. At a charge of +1, with three unpaired electrons and 91% of the atoms' spin on one Mn, it has 4 N at 1.84 to 1.94 Å, where Y had 4 N at 2.12 to 2.21 Å. At a charge of 0, with four unpaired electrons and 94% of the atoms' spin on one Mn, it has 4 N at 1.88 to 2.07 Å, where Y had 4 N at 2.12 to 2.21 Å. At a charge of −1, with five unpaired electrons and 95% of the atoms' spin on one Mn, it has 4 N at 2.03 to 2.11 Å, where Y had 4 N at 2.12 to 2.21 Å.", "The defect's own relaxation in HSE06 gained 0.18 eV at +4, 0.24 eV at +3, 0.01 eV at +2, 0.01 eV at +1, 0.02 eV at 0, 0.01 eV at −1 and 0.01 eV at −2.", "At a charge of −1 the defect can capture a hole from the valence-band top, which frees 2.06 eV. The atoms then move, by 1.2 amu^½ Å in mass-weighted distance, and give 0.77 eV to phonons, so the emission peaks at 1.29 eV. Of that relaxation, 0.21 eV is the correction for the cell's size, mostly for the ions' polarisation beyond it. The motion and its forces are only those within the cell. By the forces that set off that motion, the phonons' mean energy is 74 meV, and so the Huang–Rhys factor is 10. That makes the band 0.56 eV wide at half its height in the cold, and 0.60 eV at 300 K. The two states' parabolas cross 0.54 eV up, which is the classical barrier to capture without light. Any error in HSE06's gap passes into these energies. Stiff modes rule the phonons' mean energy, so the Huang–Rhys factor is a lower bound. This isn't the light of a transition within Mn's own d or f shells, which wasn't calculated. In our one test, HSE06 put the emission of C in GaN 0.6 eV too low.", "Places off the site weren't searched at a charge of +4, and so small an ion may lie lower at one. Only the nearest neighbours are listed, so longer bonds may be left out.", "HSE06 often makes so wide a gap too narrow, by a few tenths of an eV or, in the widest, by over 2 eV, so levels may lie further from one edge or both than is given, and one just inside the true gap may be missed."]}, "run_times": {"this_property": ["Our DFT code, r²SCAN single point (8 atoms, 96 k-points): 4 s on 4 vCPUs (AMD EPYC).", "Our DFT code, HSE06 single point with band energies (8 atoms, 108 k-points, bands at 3 k-points): 39 s on 16 vCPUs (AMD EPYC).", "Our DFT code, r²SCAN single point with band energies (8 atoms, 225 k-points, bands at 4 k-points): 8 s on 4 vCPUs (AMD EPYC).", "Our DFT code, r²SCAN DFPT Γ-point phonons, permittivity and Born charges with their ground state (8 atoms, 96 k-points, further k-points of its own for the field's response): 10 s on 16 vCPUs (AMD EPYC).", "pydefect, finite-size charge corrections, 52 runs: 1 to 3 s each on 4 vCPUs, summing to 1.9 min.", "Its runs, timed or not, include those on the perfect crystal, and the semilocal search for the defect's structures."]}}